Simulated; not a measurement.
{"formula": "ZrTiC", "space_group": "C2/m", "property": "plasma frequency and Fermi velocity", "method": {"name": "r²SCAN", "program": "The DFT code and BoltzTraP2 26.3.1", "known_error": "In our tests on 28 metals, its plasma frequencies missed the measured ones by 13% in the median and were mostly too high, most of all in the magnets Fe and FeSn, at 1.7 and 2.6 times the measured."}, "notes": ["BoltzTraP2 interpolated the bands from 1690 irreducible k-points. The sums over the Fermi surface are at 300 K, without spin–orbit coupling. The plasma frequency is Drude's, unscreened. All electrons are taken to have one mean free path λ, which isn't calculated. Correlations that make electrons heavier are left out."], "values": {"plasma_frequency_eV": 3.36, "rms_fermi_velocity_1e5_m_per_s": 3.2, "resistivity_times_mean_free_path_1e-16_ohm_m2": 14.9, "lowest_plasma_frequency_eV": 2.5, "highest_plasma_frequency_eV": 3.82, "resistivity_times_mean_free_path_along_best_axis_1e-16_ohm_m2": 11.8, "resistivity_times_mean_free_path_along_worst_axis_1e-16_ohm_m2": 24.8}, "structure": {"cell": {"a": 10.421, "b": 3.22, "c": 5.555, "beta": 101.15}, "sites": [["Zr", "4i", 0.1264, 0, 0.3657], ["Ti", "4i", 0.3596, 0, 0.1176], ["C", "4i", 0.2445, 0, 0.7587]], "relaxed_in": "r²SCAN", "starting_structure": "a calculated one from the Alexandria database"}, "ground_state": {"method": "r²SCAN", "program": "dft", "energy_above_hull_meV_per_atom": 49, "magnetic_order": "none"}, "notes_on_the_results": {"notes": ["The plasma frequency is 3.82 eV at 2° from c, 3.62 along b and 2.50 at 2° from the normal to the bc plane, with a root mean square of 3.36.", "The resistivity times λ is 11.8 × 10⁻¹⁶ Ω m² at 3° from c, 13.0 along b and 24.8 at 3° from the normal to the bc plane, with a harmonic mean of 14.9."]}, "run_times": {"this_property": ["r²SCAN single point with band energies, 5 runs (6 atoms, 560 k-points): from 5 s (bands at 248 k-points) to 17 s (bands at 1,690 k-points) on 16 vCPUs (AMD EPYC), summing to 42 s.", "BoltzTraP2, band interpolation and Boltzmann transport, 3 runs (6 atoms, 4 bands): from 3 s (248 irreducible k-points) to 16 s (1,690 irreducible k-points) on 4 vCPUs (AMD EPYC), summing to 23 s.", "Together these used 13 vCPU-minutes."]}}